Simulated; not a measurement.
{"property": "XPS core-level shifts at a defect", "host": "Hf₀.₅Zr₀.₅O₂ in hafnia's polar orthorhombic form, with Hf and Zr in alternate (001) planes", "formula": "HfZrO4", "space_group": "Pc", "defect": "Al on a site of Zr next to Ta on a site of Hf", "symbol": "Al_Zr–Ta_Hf(-2)", "charge": -2, "series": ["Core-level shifts of Al in Hf₀.₅Zr₀.₅O₂ in hafnia's polar orthorhombic form, with Hf and Zr in alternate (001) planes", "Core-level shifts of Ta in Hf₀.₅Zr₀.₅O₂ in hafnia's polar orthorhombic form, with Hf and Zr in alternate (001) planes", "Core-level shifts of the host's atoms around a guest on a site of Zr next to Ta on a site of Hf in Hf₀.₅Zr₀.₅O₂ in hafnia's polar orthorhombic form, with Hf and Zr in alternate (001) planes"], "method": "Every value is calculated by DFT, and not measured, in the plane-wave PAW program VASP 6.6.1. The cell has 144 sites, on a lattice from r²SCAN in our DFT code, with one mean-value k-point, a cutoff of 410 eV and the PAW files Al_GW, Hf_sv_GW, O, Ta_pv and Zr_sv. The start is the lowest state of this charge in an earlier search of many sites, shapes and spins, in r²SCAN and HSE06. Its relaxation is in the meta-GGA r²SCAN, as a closed shell. That state's bonds, charges and core levels are used to choose at most three atoms, within 5.5 Å of the defect. On that structure, r²SCAN, the screened hybrid HSE06 and the GGA PBEsol give each one's binding energy as the difference of two total energies (ΔSCF), without and with a whole core hole. Its electron leaves the cell, the valence electrons relax, and the atoms and the other core electrons are held. The hole has no spin, and there is no spin–orbit coupling. Such an energy holds a constant of the PAW file, so only its shift is given, from a reference in the same supercell. Our own code aligns each cell with the perfect one by its far atoms' core levels, and takes out the potential of a charged defect's images, as Kumagai and Oba's point charges (Phys. Rev. B 89, 195205) in the crystal's calculated static permittivity. Bader charges are from critic2, with the smooth valence density summed in the whole density's basins, so they can differ from all-electron ones. The warm-ups start from neutral atoms' density, which in a charged cell draws a harmless warning from VASP's mixer (BRMIX).", "definitions": "A positive shift is to a higher binding energy. It's that between two peaks of one sample, with one Fermi level, in the limit of few defects. A defect that moves the Fermi level also moves all the peaks together, which isn't counted. A charged defect's own potential is counted, with no screening by free carriers or by a nearby defect of the other sign. The initial-state part is from the Kohn–Sham core level in the ground state, and the screening part is the rest, which is negative where the electrons screen the hole better than at the reference. The final state is the one that an SCF with a closed shell reached, and there are no satellites, widths or intensities. Few atoms lie beside a dilute defect, so a shift doesn't show that its peak could be seen. A small v is a vacancy.", "lab_check": "This method missed its lab check, whose mark was a mean miss of 25%. On 36 shifts of a host's atom with one or two known bonds changed, r²SCAN's mean miss was 0.63 eV, or 56% of the measured shifts' mean size (59% in HSE06 and 52% in PBEsol). Of the 34 that were measured at 0.3 eV or more, it gave 33 the right sign and 1 almost no shift, but it gave the smaller shift of Si–H in silicon the wrong sign. All are lines of O, C, Si, Ge or As, so no metal's line was checked, and none was measured at a lone defect in a bulk crystal. They are of the same bond at a surface, at an interface or in a film, where its strain, screening and charge differ. Our shift was too large in 13 of the 14 where our defect was charged (mostly O–H), and too small in 15 of the 22 where it was neutral. On 6 shifts between two forms of a guest, mostly in heavily doped or implanted samples, r²SCAN's mean miss was 2.55 eV (89%), with every sign right. Most of that miss is from two shifts in SiO₂ between forms of opposite charge, which it made about 2.5 times too large.", "known_error": "In our tests in r²SCAN, a cell about twice as large moved 35 shifts at 16 charged defects by a mean 0.02 eV (1.5% of their mean size) and at most 0.08, and 12 shifts at 6 neutral ones by a mean 0.04 eV (6%) and at most 0.15, at a deep defect in silicon. A cutoff of 600 eV with harder PAW files for the light elements moved 20 shifts by a mean 0.01 eV (0.7%). Like atoms' core levels in the perfect cells differ by up to 0.04 eV, and mostly by under 0.01, so a shift of under 0.1 eV means little. Searching 61 defects again, with three times the random moves, found a lower state at 7 of their 183 stable charges (4%).", "notes": ["In our tests on a few gas molecules, the frozen core of this PAW file for Al put two Al 2p shifts a mean 0.15 eV (12%) off all-electron ΔSCF's in PySCF.", "In our test on one pair of gas molecules, the frozen core of this PAW file for Ta made the Ta 4f shift 16% larger than all-electron ΔSCF's in PySCF."], "lines": [{"line": "Al 2p", "atom": "Al1", "which": "the defect's own Al", "neighbours_in_r²SCAN": "6 O at 1.90 to 2.03 Å", "Bader_charge_in_r²SCAN_e": 2.52, "against": "the line of Al_Hf(-1) in the same crystal", "shift_eV": {"r²SCAN": -0.24, "HSE06": -0.27, "PBEsol": -0.22}, "agreement_between_methods": "The three methods agree on the sign. They span 0.05 eV, or 21% of their mean size.", "parts_in_r²SCAN_eV": {"initial_state": -0.19, "screening": -0.05}, "alignment_and_images_included_in_r²SCAN_eV": -0.19, "reference_sites_in_r²SCAN": [{"neighbours": "6 O at 1.89 to 2.12 Å", "Bader_charge_e": 2.52}]}, {"line": "Ta 4f", "atom": "Ta2", "which": "the defect's own Ta", "neighbours_in_r²SCAN": "6 O at 1.98 to 2.19 Å and 1 Zr at 2.91 Å", "Bader_charge_in_r²SCAN_e": 2.31, "against": "the line of Ta_Hf(+1) in the same crystal", "shift_eV": {"r²SCAN": -2.54, "HSE06": -2.89, "PBEsol": -2.18}, "agreement_between_methods": "The three methods agree on the sign. They span 0.71 eV, or 28% of their mean size.", "parts_in_r²SCAN_eV": {"initial_state": -2.11, "screening": -0.43}, "alignment_and_images_included_in_r²SCAN_eV": -0.49, "reference_sites_in_r²SCAN": [{"neighbours": "7 O at 1.93 to 2.21 Å", "Bader_charge_e": 2.94}]}, {"line": "O 1s", "atom": "O4", "which": "the O whose bonds the defect changes most, or one of several such, which is on or near a site of its own, 1.9 Å from the nearest part of the defect", "neighbours_in_r²SCAN": "1 Al at 1.92 Å, 1 Ta at 1.98 Å and 1 Zr at 2.21 Å", "Bader_charge_in_r²SCAN_e": -1.36, "against": "the line of O on the same kind of site in the perfect crystal", "shift_eV": {"r²SCAN": -0.06, "HSE06": -0.14, "PBEsol": 0.02}, "shift_from_the_mean_line_of_all_its_sites_eV": {"r²SCAN": -0.28, "HSE06": -0.38, "PBEsol": -0.2}, "agreement_between_methods": "The three methods don't settle the sign, as at least one is within 0.1 eV of zero. They span 0.16 eV.", "parts_in_r²SCAN_eV": {"initial_state": 0.07, "screening": -0.13}, "alignment_and_images_included_in_r²SCAN_eV": -0.41, "reference_sites_in_r²SCAN": [{"share": 0.25, "neighbours": "2 Hf at 2.12 to 2.24 Å and 2 Zr at 2.15 to 2.26 Å", "Bader_charge_e": -1.34, "shift_from_the_mean_eV": 0.21}, {"share": 0.25, "neighbours": "2 Hf at 2.13 to 2.25 Å and 2 Zr at 2.13 to 2.26 Å", "Bader_charge_e": -1.34, "shift_from_the_mean_eV": 0.23}, {"share": 0.25, "neighbours": "2 Hf at 2.04 to 2.13 Å and 1 Zr at 2.17 Å", "Bader_charge_e": -1.32, "shift_from_the_mean_eV": -0.22}, {"is_this_atom's": true, "share": 0.25, "neighbours": "2 Zr at 2.04 to 2.16 Å and 1 Hf at 2.13 Å", "Bader_charge_e": -1.32, "shift_from_the_mean_eV": -0.22}]}], "structure_in_r²SCAN": {"shape": "One Al lies 0.34 Å from a 7-fold site of Zr, with 6 O at 1.90 to 2.03 Å. One Ta lies 0.45 Å from a 7-fold site of Hf, with 6 O at 1.98 to 2.19 Å and 1 Zr at 2.91 Å. Those two atoms are 3.64 Å apart.", "largest_force_eV_per_Å": 0.03, "triplet_above_the_closed_shell_at_this_structure_and_k_point_eV": 0.55, "nearest_and_most_shifted_atoms": {"columns": "atom, x, y and z (Å from the defect's middle), Bader charge (e), and initial-state shift (eV; Al 2p, O 1s, Ta 4f and Zr 3d) from its own site in the perfect crystal, or for one of the defect's own atoms from its reference", "rows": ["Al1 -0.443 1.248 1.251 +2.52 -0.19", "Ta2 0.443 -1.247 -1.251 +2.31 -2.11", "O3 -0.795 0.287 2.857 -1.41 -0.45", "O4 0.542 -0.172 0.408 -1.36 +0.07", "O5 -1.994 0.358 0.434 -1.38 -0.46", "O6 1.030 2.230 2.128 -1.42 -0.55", "O7 -1.497 2.595 2.295 -1.40 -0.34", "O8 -1.094 2.545 -0.162 -1.42 -0.63", "O9 -0.708 0.219 -2.183 -1.31 -0.20", "O10 1.799 -0.184 -2.441 -1.32 -0.03", "O11 1.164 -2.636 -2.681 -1.36 -0.03", "O12 1.302 -2.891 -0.155 -1.33 -0.08", "O13 -1.213 -2.319 -0.310 -1.34 -0.32", "O14 1.574 2.485 -0.421 -1.28 -0.82", "Zr15 2.353 -1.319 0.947 +2.38 -1.05", "O16 -1.594 -2.536 -2.890 -1.29 -0.62", "Zr17 2.431 3.647 0.994 +2.66 -0.52"]}, "references": {"Al_Hf(-1)": "One Al lies on a 7-fold site of Hf, with 6 O at 1.89 to 2.12 Å.", "Ta_Hf(+1)": "One Ta lies on a 7-fold site of Hf, with 7 O at 1.93 to 2.21 Å."}, "primitive_cell_Å": ["0.0000 5.0511 0.0000", "-0.0077 0.0000 5.0781", "5.2654 0.0000 -0.0080"], "supercell_matrix": [[-2, 1, -1], [1, -2, -1], [-1, -2, 1]], "nearest_image_Å": 12.5}, "run_times": ["r²SCAN relaxation in VASP, with core levels and a triplet's single point, 3 runs (144 atoms): 896 to 1,055 s each on 16 vCPUs (AMD EPYC, Intel Xeon).", "r²SCAN relaxation of the perfect cell in VASP, with core levels (144 atoms): 748 s on 16 vCPUs (AMD EPYC).", "r²SCAN single point in VASP, and its Bader charges in critic2, 4 runs (144 atoms): 232 to 354 s each on 16 vCPUs (AMD EPYC, Intel Xeon).", "r²SCAN single points without a core hole and with each, in VASP, from a semilocal warm-up, 4 runs (144 atoms): 366 to 1,126 s each on 16 vCPUs (AMD EPYC, Intel Xeon).", "HSE06 single point without a core hole, in VASP, from a semilocal warm-up, 4 runs (144 atoms): 1,276 to 3,446 s each on 16 vCPUs (AMD EPYC, Intel Xeon).", "HSE06 single point with a core hole, in VASP, from a semilocal warm-up, 9 runs (144 atoms): 953 to 1,999 s each on 16 vCPUs (AMD EPYC, Intel Xeon).", "PBEsol single points without a core hole and with each, in VASP, from a semilocal warm-up, 4 runs (144 atoms): 247 to 535 s each on 16 vCPUs (AMD EPYC, Intel Xeon).", "PBEsol single point without a core hole, in VASP, from a semilocal warm-up (144 atoms): 122 s on 16 vCPUs (AMD EPYC)."]}